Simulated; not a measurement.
{"formula": "LaPt2", "space_group": "Fd-3m", "property": "relaxed structure and ground state", "method": {"name": "r²SCAN+rVV10", "program": "dft", "spin_orbit_shift_from": {"band gap": "r²SCAN+rVV10+SOC", "formation energy": "r²SCAN+rVV10+SOC"}, "in_general": "The crystal is relaxed with density functional theory in a plane-wave PAW code, using r²SCAN+rVV10, with spin. That is r²SCAN, a meta-GGA functional, with the nonlocal rVV10 term for dispersion forces. DFT starts from a learned potential's guess (PET-MAD or PET-OMat) where that lies near the starting structure, and from the starting structure too where the guess goes far. A few collinear magnetic orders are tried wherever a moment survives, and the relaxation keeps the starting symmetry unless such an order lowers it. All this is at 0 K, for perfectly ordered crystals, without zero-point energy, spin–orbit coupling or a Hubbard U."}, "structure": {"origin_choice": 2, "cell": {"a": 7.788}, "sites": [["La", "8a", 0.125, 0.125, 0.125], ["Pt", "16d", 0.5, 0.5, 0.5]], "relaxed_in": "r²SCAN+rVV10", "starting_structure": "a measured one from the Crystallography Open Database", "before_relaxation": {"space_group": "Fd-3m", "origin_choice": 2, "cell": {"a": 7.781}, "sites": [["La", "8a", 0.125, 0.125, 0.125], ["Pt", "16d", 0.5, 0.5, 0.5]]}}, "values": {"volume_Å3_per_atom": 19.68, "density_g_per_cm3": 14.88, "formation_energy_eV_per_atom": -1.15, "cohesive_energy_eV_per_atom": 6.64, "band_gap_eV": 0.0, "formation_energy_with_spin_orbit_eV_per_atom": -1.129, "band_gap_with_spin_orbit_eV": 0.0, "magnetic_order": "none"}, "measured": ["Measured at an unlisted temperature: a = 7.781 Å (Erdmann and Keller, Journal of Solid State Chemistry 7, 40, 1973; COD 1523578). The relaxed volume is 0.3% larger."], "notes_on_the_results": {"notes": ["Relaxed LaPt₂: space group Fd-3m, 6 atoms in the primitive cell, 19.68 Å³ per atom, 14.88 g/cm³", "Neighbours: La has 12 Pt at 3.23 Å and 4 La at 3.37 Å. Pt has 6 Pt at 2.75 Å and 6 La at 3.23 Å [icosahedron].", "Formation energy: −1.150 eV per atom, from double hcp La (space group P6_3/mmc) and fcc Pt (space group Fm-3m).", "Cohesive energy: 6.64 eV per atom, from free atoms. The elements' own are La 4.23, Pt 6.12. The calculated values leave out spin–orbit coupling.", "Magnetism: no moments. No lower state came from starting with parallel spins.", "Band gap (r²SCAN+rVV10): none, so it is a metal. The density of states at the Fermi level, averaged over about 0.1 eV, is 0.31 per eV per atom.", "In r²SCAN+rVV10 it is a metal with spin–orbit coupling and without it. The coupling raises the density of states at the Fermi level by 0.03 per eV per atom, to 0.34.", "In r²SCAN+rVV10 the coupling raises the formation energy by 0.021 eV per atom, to −1.129."]}, "run_times": {"this_calculation": ["r²SCAN+rVV10 single point, 5 runs (6 atoms): from 3 s (7×7×7 k-mesh, light settings) to 5 s (9×9×9 k-mesh) on 4 vCPUs (AMD EPYC), summing to 22 s.", "r²SCAN+rVV10 relaxation (6 atoms, 7×7×7 k-mesh, 5 steps): 10 s on 4 vCPUs (AMD EPYC).", "r²SCAN+rVV10 single point with band energies, 3 runs (6 atoms, 7×7×7 k-mesh): from 5 s (bands at 27 k-points) to 12 s (bands at 72 k-points) on 4 vCPUs (AMD EPYC), summing to 24 s.", "r²SCAN+rVV10 single point with band energies (6 atoms, 7×7×7 k-mesh, bands at 233 k-points): 7 s on 16 vCPUs (AMD EPYC).", "r²SCAN+rVV10 single point with density of states (6 atoms, 6×6×6 k-mesh, 12×12×12 k-mesh for the density of states): 5 s on 4 vCPUs (AMD EPYC).", "r²SCAN+rVV10+SOC single point with density of states (6 atoms, 6×6×6 k-mesh, 12×12×12 k-mesh for the density of states): 8 s on 16 vCPUs (AMD EPYC).", "Together these used 8.1 vCPU-minutes."]}}